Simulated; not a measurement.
{"formula": "Cd6Si6O17(OH)2", "space_group": "P-1", "property": "orbital make-up of the electronic states", "method": {"name": "r²SCAN, with Löwdin's projections of the states", "program": "our DFT code", "known_error": "In our tests on 61 crystals, our DFT code and VASP agreed within 0.05 eV on a centre and 1 point on a share nine times in ten, but another choice of orbitals often changes a share by 10 to 60% of itself, and typically moves a centre by 0.1 eV, or by 0.3 for an early metal's d and 0.7 for a metal's p."}, "notes": ["Our DFT code projects the states on free atoms' orbitals, made orthogonal by Löwdin's method, and our own script averages over energy, so counts and shares are approximate.", "A shell's centre is the mean energy of the middle 80% of its filled states, over all its element's atoms, and its marks are the means around their 10% and 90% points. Its count includes its share of the bonds, so a formally empty shell has one too.", "What a shell has below the lowest energy that is counted, as in the 2s bands of N, O and F, is left out, so its count can be short.", "In our tests against measurement (in arXiv:1505.05245 and arXiv:2007.11150), r²SCAN put the d states of Zn and Cd 1.6 to 3.2 eV too high.", "Energies are from the valence-band top, and states are counted down to −12 eV, or −17 for Cd 4d. A shell may have gaps between its marks, so its centre is a mean and needn't be a level. Weight in a distant band can pull a mark far out, and the centre too.", "The shares of the highest filled and the lowest empty state are means over any states that are degenerate with them. Those within 0.3 eV can differ, since a flatter band nearby can outweigh that state.", "The remaining notes are on the crystal's structure and ground state.", "The gap in r²SCAN is typically 20 to 30% too narrow, by our tests."], "caution": "Some of these results are doubtful; see the notes after them.", "structure": {"cell": {"a": 7.072, "b": 7.253, "c": 8.527, "alpha": 102.31, "beta": 90, "gamma": 90}, "sites": [["Cd", "1a", 0, 0, 0], ["Cd", "1c", 0, 0.5, 0], ["Cd", "2i", 0.1466, 0.3439, 0.3628], ["Cd", "2i", 0.1528, 0.8411, 0.3726], ["H", "2i", 0.3441, 0.5491, 0.1886], ["Si", "2i", 0.2703, 0.2156, 0.7154], ["Si", "2i", 0.2728, 0.6393, 0.7173], ["Si", "2i", 0.4405, 0.0469, 0.1853], ["O", "1d", 0.5, 0, 0], ["O", "2i", 0.1291, 0.2106, 0.8613], ["O", "2i", 0.1287, 0.7175, 0.8615], ["O", "2i", 0.1638, 0.1377, 0.5445], ["O", "2i", 0.1663, 0.6354, 0.5474], ["O", "2i", 0.2098, 0.5558, 0.2104], ["O", "2i", 0.2151, 0.0511, 0.2086], ["O", "2i", 0.3464, 0.4284, 0.7212], ["O", "2i", 0.4727, 0.1068, 0.7221], ["O", "2i", 0.4761, 0.7495, 0.7261]], "relaxed_in": "r²SCAN", "starting_structure": "a guess, made by putting other elements into another crystal's structure, and relaxing or resizing it with learned potentials"}, "values": {"filled_shells": {"Cd 4d": {"electrons_per_atom": 9.9, "centre_eV": -6.05, "lower_mark_eV": -6.7, "upper_mark_eV": -4.2}, "H 1s": {"electrons_per_atom": 0.3, "centre_eV": -5.35, "lower_mark_eV": -6.9, "upper_mark_eV": -3.0}, "Si 3p": {"electrons_per_atom": 0.9, "centre_eV": -4.66, "lower_mark_eV": -7.5, "upper_mark_eV": -1.9}, "O 2p": {"electrons_per_atom": 5.2, "centre_eV": -2.85, "lower_mark_eV": -6.6, "upper_mark_eV": -0.6}}, "shares_within_0.3_eV_of_the_valence_band_top_percent": {"O 2p": 89, "Cd 4d": 8, "Si 3p": 1, "the rest": 2}, "shares_within_0.3_eV_of_the_conduction_band_bottom_percent": {"O 2p": 6, "H 1s": 3, "Si 3p": 1, "the rest": 89}, "shares_of_the_highest_filled_state_percent": {"O 2p": 91, "Cd 4d": 7, "the rest": 1}, "shares_of_the_lowest_empty_state_percent": {"O 2p": 4, "H 1s": 4, "the rest": 92}}, "ground_state": {"method": "r²SCAN", "program": "our DFT code", "energy_above_hull_meV_per_atom": 1, "magnetic_order": "none"}, "notes_on_the_results": {"notes": ["The rest of the states lies in shells that aren't named, such as most elements' outer s, or in no orbital, as between the atoms. At the conduction-band bottom it is so large that the named shells are a poor description. Most metals' empty p shells aren't projected on, so their neighbours' counts and shares take in part of that weight."]}, "run_times": {"this_property": ["Our DFT code, r²SCAN single point with density of states (33 atoms, 48 k-points, 448-point k-mesh for the density of states): 57 s on 16 vCPUs (AMD EPYC)."]}}